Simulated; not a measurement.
{"formula": "SrSO4", "space_group": "Pnma", "property": "relaxed structure and ground state", "method": {"name": "SCAN", "program": "VASP 6.6.1", "in_general": "The crystal is relaxed with density functional theory in VASP, a plane-wave PAW code, using SCAN, a meta-GGA functional, with spin. DFT starts from a learned potential's guess (PET-MAD or PET-OMat) where that lies near the starting structure, and from the starting structure too where the guess goes far. A few collinear magnetic orders are tried wherever a moment survives, and the relaxation keeps the starting symmetry unless such an order lowers it. All this is at 0 K, for perfectly ordered crystals, without zero-point energy, spin–orbit coupling, a Hubbard U or long-range dispersion forces. VASP gives the energies, forces and stresses, and our own optimiser moves the atoms and the cell, with the stress corrected for the finite cutoff."}, "structure": {"cell": {"a": 8.312, "b": 5.319, "c": 6.85}, "sites": [["Sr", "4c", 0.184, 0.25, 0.1584], ["S", "4c", 0.0626, 0.25, 0.6846], ["O", "4c", 0.1964, 0.25, 0.5437], ["O", "4c", 0.4056, 0.25, 0.9111], ["O", "8d", 0.0769, 0.024, 0.811]], "relaxed_in": "SCAN", "starting_structure": "a measured one from the Crystallography Open Database", "before_relaxation": {"space_group": "Pnma", "cell": {"a": 8.355, "b": 5.346, "c": 6.867}, "sites": [["Sr", "4c", 0.1839, 0.25, 0.1582], ["S", "4c", 0.062, 0.25, 0.685], ["O", "4c", 0.1929, 0.25, 0.5418], ["O", "4c", 0.4048, 0.25, 0.9077], ["O", "8d", 0.0778, 0.0256, 0.8107]]}}, "values": {"volume_Å3_per_atom": 12.62, "density_g_per_cm3": 4.03, "formation_energy_eV_per_atom": -2.449, "band_gap_eV": 6.92, "least_direct_gap_eV": 6.98, "magnetic_order": "none"}, "measured": ["Measured at an unlisted temperature: a = 8.355 Å, b = 5.346 Å and c = 6.867 Å (Jacobsen et al., The Canadian Mineralogist 36, 1053, 1998; COD 9004483). The relaxed volume is 1.3% smaller. In the measured cell, the relaxed fractional coordinates put every atom within 0.04 Å of its measured place."], "notes_on_the_results": {"notes": ["Relaxed SrSO₄: space group Pnma, 24 atoms in the primitive cell, 12.62 Å³ per atom, 4.03 g/cm³", "Neighbours: Sr has 10 O at 2.50 to 2.95 Å [2 more O at 3.26 Å]. S has 4 O (1 at 1.46, 1 at 1.47 and 2 at 1.49 Å). O1 has 1 S at 1.47 Å and 3 Sr (1 at 2.64 and 2 at 2.95 Å). O2 has 1 S at 1.46 Å and 1 Sr at 2.50 Å. O3 has 1 S at 1.49 Å and 3 Sr (1 at 2.62, 1 at 2.68 and 1 at 2.81 Å).", "Formation energy: −2.449 eV per atom, from fcc Sr (space group Fm-3m, ferromagnetic in SCAN, unlike the real metal), orthorhombic S₈ (space group Fddd) and O₂ molecules.", "Magnetism: no moments survive from a start with parallel spins.", "Band gap (SCAN): 6.92 eV, indirect, from a point near k = (0, 0, 0.3) to Γ. At their nearest, the two edges' k-points lie 0.28 Å⁻¹ apart. The least direct gap is 6.98 eV, at Γ. Here k is in the reciprocal axes of the conventional cell."]}, "run_times": {"this_calculation": ["VASP, SCAN single point, 2 runs (24 atoms): 9.0 min (24 k-points, spin-polarised, light settings) and 10 min (72 k-points) on 4 vCPUs (AMD EPYC).", "The learned potential PET-OMat, finite-difference Hessian to precondition DFT's relaxation (24 atoms): 11 s on 4 vCPUs (AMD EPYC).", "VASP, SCAN relaxation (24 atoms, 24 k-points, 9 steps): 9.3 min on 16 vCPUs (Intel Xeon).", "VASP, SCAN single point with band energies (24 atoms, 36 k-points, bands at 94 k-points): 9.6 min on 16 vCPUs (Intel Xeon).", "Together these used 6.3 vCPU-hours."]}}